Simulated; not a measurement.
{"formula": "C11H9N5O", "space_group": "P2_1", "property": "refractive index and optical absorption", "method": {"name": "r²SCAN+rVV10 by independent particles, moved to HSE06's gap, without excitons, local fields, phonons or spin–orbit coupling", "program": "dft", "known_error": "In our tests on three crystals of molecules or rare-gas atoms the refractive index was 6 to 9% too high, partly because their relaxed cells are denser than the measured ones."}, "notes": ["Local fields, which are strong in a molecule or a molecular ion, would lower the index most along its bonds, and can halve the birefringence, though they hardly changed a carbonate's.", "The onsets rest on HSE06's gap, which is too narrow in such crystals, and leave out excitons, which lower a real edge and so take back much of that error, or reverse it. In our two tests, that gap lay 0.3 and 0.4 eV above the measured edge of absorption.", "The remaining notes are on the crystal's structure and ground state.", "In a crystal of molecules, the gap in r²SCAN+rVV10 was typically 35 to 45% narrower than by G₀W₀ in our tests."], "structure": {"cell": {"a": 4.536, "b": 18.924, "c": 5.8, "beta": 101.52}, "sites": [["C", "2a", 0.0479, 0, 0.343], ["C", "2a", 0.0551, 0.9612, 0.5483], ["C", "2a", 0.1395, 0.2018, 0.7764], ["C", "2a", 0.1161, 0.7317, 0.3657], ["C", "2a", 0.1389, 0.4044, 0.4552], ["C", "2a", 0.1188, 0.6575, 0.6606], ["C", "2a", 0.1892, 0.2431, 0.9833], ["C", "2a", 0.1556, 0.4798, 0.8587], ["C", "2a", 0.2467, 0.0637, 0.3445], ["C", "2a", 0.275, 0.1415, 0.6935], ["C", "2a", 0.3416, 0.4223, 0.8457], ["H", "2a", 0.133, 0.3723, 0.2988], ["H", "2a", 0.2113, 0.9755, 0.7086], ["H", "2a", 0.174, 0.509, 1.022], ["H", "2a", 0.2079, 0.6372, 0.8363], ["H", "2a", 0.2616, 0.0795, 0.1661], ["H", "2a", 0.3661, 0.2391, 0.1387], ["H", "2a", 0.3839, 0.82, 0.299], ["H", "2a", 0.4719, 0.053, 0.445], ["H", "2a", 0.5026, 0.4044, 0.9993], ["O", "2a", 0.4883, 0.1061, 0.7985], ["N", "2a", 0.0183, 0.7933, 0.0323], ["N", "2a", 0.1305, 0.1236, 0.4606], ["N", "2a", 0.203, 0.7856, 0.2452], ["N", "2a", 0.2527, 0.7104, 0.5833], ["N", "2a", 0.3359, 0.3854, 0.649]], "relaxed_in": "r²SCAN+rVV10", "starting_structure": "a measured one from the Crystallography Open Database"}, "values": {"refractive_index_at_long_wavelengths": 1.81, "electronic_permittivity": 3.28, "refractive_index_at_589_nm": 1.86, "refractive_index_at_589_nm_by_polarisation": {"at 25° from a": 1.73, "along b": 1.89, "at 37° from c": 1.96}, "birefringence_at_long_wavelengths": 0.209, "birefringence_at_589_nm": 0.224, "abbe_number": 22, "onset_of_direct_absorption_at_1_per_μm_eV": 4.29, "onset_above_band_gap_eV": 0.33, "onset_of_direct_absorption_at_10_per_μm_eV": 4.43, "direct_absorption_at_589_nm_per_μm": 0, "efficiency_of_an_ideal_solar_cell_0.5_μm_thick_by_direct_absorption_percent": 0.0}, "ground_state": {"method": "r²SCAN+rVV10", "program": "dft", "energy_above_hull_meV_per_atom": 221, "magnetic_order": "none"}, "notes_on_the_results": {"notes": ["Every transition is moved up by 0.83 eV, which makes the least direct gap 4.19 eV, as in HSE06. The band gap in HSE06 is 3.96 eV, and without phonons nothing is absorbed between the two.", "The transition across r²SCAN+rVV10's least direct gap, at Γ, is weak: its Kane energy 2|p|²/m is 0.12 eV, as a mean over polarisations. The first transition at that point whose mean Kane energy is 1 eV or more lies 1.14 eV higher.", "Some polarisation reaches 1 per μm at 4.22 eV, and at 4.37 eV all of them do, a spread of 0.15 eV. The first polarisation lies along b and the last nearly perpendicular to the bc plane, 90° apart.", "Up to 11 eV, the mean ε₂, smoothed by 0.1 eV, has peaks of 2.9 at 4.9 eV, 3.8 at 5.4 eV and 5.2 at 6.3 eV."]}, "run_times": {"this_property": ["HSE06 single point with band energies (52 atoms, 12 k-points, bands at 7 k-points): 28 s on 16 vCPUs (AMD EPYC).", "r²SCAN+rVV10 single point with independent-particle optics (52 atoms, 36 k-points, 206 bands, k·p interpolation between the k-points): 40 s on 16 vCPUs (AMD EPYC).", "r²SCAN+rVV10 single point with independent-particle optics (52 atoms, 36 k-points, 1 k-point for the optics, 72 empty bands): 32 s on 16 vCPUs (AMD EPYC).", "Together these used 27 vCPU-minutes."]}}